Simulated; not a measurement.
{"formula": "V9O17", "space_group": "P-1", "property": "surface energy and work function", "of": {"face": "(0 1 -1)", "terminations": ["VO2, with O at 0.20 Å and V at 0.41 Å beneath it as cut", "O, with VO2 at 0.13 Å beneath it as cut"]}, "method": {"name": "r²SCAN on a slab", "program": "dft", "known_error": "In our r²SCAN tests on four faces of Fe and Ni, work functions were 0.25 to 1.0 eV too low, and Fe's mean surface energy matched measurement; other magnets' are untested."}, "notes": ["Those differ slightly, which adds to the error of any difference between the runs, and can by itself fail a check.", "The slab was started in the crystal's magnetic order, and no other was tried at the face.", "The surface stress is rough: in our test on one face of a metal, it went from 0.8 to 1.9 N/m with the mesh and the thickness.", "The moments are sizes, for each element's outermost atoms, however deep those lie. Each is within a sphere whose radius is about 0.4 of its atom's shortest bond, so a change in that bond at the face changes the value by that alone.", "The cut breaks 18.3 V–O (1.82 to 2.15 Å) bonds per nm², for the two new faces together.", "The slab's two sides differ, so its energy and stress are their means, and any pair of numbers is in the order of the terminations.", "The slab's atoms weren't shaken in DFT, so any distortion that orders the orbitals at the face may have been missed. In our tests with a U on six faces whose ions have a choice of orbitals, shaking lowered two surface energies, by 12 and 23%.", "The slab is bare and stoichiometric. A learned potential (PET-OMat) chose its cut and starting positions, from which r²SCAN relaxed it, with its middle held. A reconstruction may have been missed, and no other thickness was tried.", "The remaining notes are on the crystal's structure and ground state.", "Without a U, r²SCAN can turn an insulating oxide or halide with moments into a metal.", "r²SCAN can give a metal moments that are too large, or that the real one lacks, and can choose the wrong order."], "caution": "Some of these results are doubtful; see the notes after them.", "values": {"mean_surface_energy_J_per_m2": 1.12, "work_function_eV": [5.53, 5.61], "mean_tensile_surface_stress_averaged_over_directions_N_per_m": -1.1, "outer_atoms_move_out_from_slab_middle_A": [{"V": -0.4, "O": {"least": 0.0, "greatest": 0.14}}, {"O": 0.16}], "moment_within_spheres_of_topmost_atoms_μB": [{"V": 0.77}, {"V": 0.8}], "their_moment_within_spheres_in_the_crystal_μB": [{"V": 1.05}, {"V": 0.98}]}, "structure": {"cell": {"a": 5.413, "b": 6.989, "c": 14.512, "alpha": 96.88, "beta": 90.86, "gamma": 108.97}, "sites": [["V", "1a", 0, 0, 0], ["V", "1c", 0, 0.5, 0], ["V", "2i", 0.1758, 0.4095, 0.7728], ["V", "2i", 0.1717, 0.9116, 0.7769], ["V", "2i", 0.2504, 0.8928, 0.337], ["V", "2i", 0.2514, 0.4033, 0.3396], ["V", "2i", 0.3055, 0.8082, 0.5446], ["V", "2i", 0.2992, 0.3068, 0.5407], ["V", "2i", 0.4027, 0.788, 0.1118], ["V", "2i", 0.4099, 0.2909, 0.1131], ["O", "2i", 0.0353, 0.8146, 0.4555], ["O", "2i", 0.0545, 0.6339, 0.1278], ["O", "2i", 0.0524, 0.116, 0.7293], ["O", "2i", 0.1125, 0.7661, 0.6387], ["O", "2i", 0.1233, 0.2921, 0.0379], ["O", "2i", 0.1326, 0.6032, 0.3069], ["O", "2i", 0.1919, 0.2563, 0.2222], ["O", "2i", 0.2252, 0.0377, 0.8956], ["O", "2i", 0.2959, 0.5399, 0.4795], ["O", "2i", 0.2835, 0.6909, 0.805], ["O", "2i", 0.2966, 0.0079, 0.0808], ["O", "2i", 0.3497, 0.1867, 0.4052], ["O", "2i", 0.3639, 0.6687, 0.9892], ["O", "2i", 0.3872, 0.4479, 0.66], ["O", "2i", 0.463, 0.1075, 0.571], ["O", "2i", 0.4635, 0.4124, 0.8451], ["O", "2i", 0.4762, 0.9408, 0.2469]], "relaxed_in": "r²SCAN", "starting_structure": "a calculated one from the Materials Project", "slab": {"atoms": 104, "thickness_A": 12.6, "surface_cell": {"a": 5.41, "b": 15.34, "gamma": 80.7}}}, "ground_state": {"method": "r²SCAN", "program": "dft", "energy_above_hull_meV_per_atom": 3, "magnetic_order": "ferromagnetic"}, "notes_on_the_results": {"notes": ["Relaxing moves O atoms by up to 1.0 Å, so the values are of a face that has rearranged, and may no longer end as it was cut.", "In r²SCAN+U (U = 1 eV on V) the crystal has a gap of 0.06 eV. Here it's relaxed and cut without the U, which our slabs keep only for closed shells, or for magnets with a clear gap. The slab's d or f electrons may still have settled in other orbitals than the crystal's, which isn't checked directly.", "Another cut of this face gives 1.11 J/m², as the mean of its two sides."]}, "run_times": {"this_property": ["The learned potential PET-OMat, first guess at the structure, which DFT may not use (52 atoms): 13 s on 4 vCPUs (AMD EPYC).", "The learned potential PET-OMat, screening and relaxations of candidate slabs, 5 runs: from 10 s (at most 96 atoms) to 14 min (at most 166 atoms, 11 faces) on 16 vCPUs (AMD EPYC), summing to 21 min.", "r²SCAN relaxation in a fixed cell (52 atoms, 42 k-points, spin-polarised, cell with vacuum, 9 steps): 3.4 min on 16 vCPUs (AMD EPYC).", "r²SCAN relaxation in a fixed cell, 2 runs (156 atoms, 15 k-points, spin-polarised, cell with vacuum): 25 min (17 steps) and 26 min (14 steps) on 32 vCPUs (AMD EPYC).", "r²SCAN single point, 4 runs (52 atoms, spin-polarised): from 4.0 min (80 k-points, cell with vacuum) to 9.2 min (440 k-points) on 16 vCPUs (AMD EPYC), summing to 30 min.", "r²SCAN single point, 4 runs (spin-polarised, cell with vacuum): from 8.6 min (104 atoms, 40 k-points) to 19 min (156 atoms, 32 k-points) on 32 vCPUs, summing to 50 min.", "r²SCAN relaxation in a fixed cell, 2 runs (104 atoms, 21 k-points, spin-polarised, cell with vacuum): 2.8 h (9 steps) and 4.6 h (11 steps) on 16 vCPUs (AMD EPYC).", "Together these used 187 vCPU-hours.", "These runs were for 5 cuts of its faces together."]}}